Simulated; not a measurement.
{"material": "amorphous Tb₀.₉B₀.₁O₁.₅ on 4H-SiC", "family": "amorphous insulators on GaN and silicon carbide", "design": {"channel": "4H-SiC", "host": "Tb", "guest": "B", "share": 0.1, "nitrogen": 0}, "what": "one periodic stack of amorphous Tb₀.₉B₀.₁O₁.₅ and 4H-SiC(0001), with two interfaces", "formula": "Tb34B4C120H24O69Si120", "method": "Quenched from the melt with the learned potential PET-MAD, and partly relaxed in r²SCAN (our DFT code) with the channel's inner planes held. The barriers use this stack's line-up, HSE06 edges for the channel, and dielectric-dependent PBE0 edges for the vibrating glass. The channel is two mirrored halves, whose backs are capped with hydrogen and face each other across a gap.", "check_against_measurements": {"summary": "Barriers for holes were compared with 18 photoemission values from three groups, mostly of simple oxides on GaN. A change of insulator within one group's values was 0.63 eV off, against 1.03 eV for predicting no change, but among the metal oxides alone it was hardly better than predicting no change. Barriers for electrons failed the same check (1.6 eV off, no better than no change), and oxynitrides, the interface's own dipole and the other properties are unchecked.", "properties": {"barrier for holes": {"bar": "missed, with an error in a change of 0.63 eV, where 0.5 was allowed and predicting no change gives 1.03", "least_change_taken_as_resolved": "0.65 eV"}}, "failed": {"barrier for electrons": "an error in a change of 1.63 eV, against a bar of 0.50 and 1.60 for predicting no change"}}, "known_limit": "Against 12 measured cases on GaN and SiC, ten of this method's conduction edges were within about 0.8 eV, as often high as low. MgO's was about 3 eV too low, and that of an oxide of Al and Ti 1.5 eV too high. So a change in the barrier for electrons between insulators was no better than predicting none. Where our DFT code holds a lanthanide's 4f shell in the core, it uses pslibrary's PAW files with an added f projector. That projector was set by agreement with VASP, so a repeat in VASP isn't wholly independent.", "caveats": ["The learned potential treated Tb as Y. DFT has Tb with its 4f shell in the core, so the edges leave out any 4f levels.", "By our own rule, a cell is partly crystallised if its cations' strongest Bragg peak is over half a perfect crystal's. Glassy ones have 0.15 to 0.4 of it, and some lie between.", "The hybrid's gaps of these glasses can miss those of real films by about 2 eV either way. Silica's is 9.9 eV against a measured 8.9 (Afanas'ev and Stesmans, 2000), and MgO's barriers on GaN are 2.3 eV for holes and 0.1 for electrons, against a measured 1.2 and 2.8 (Supardan and colleagues, 2019)."], "quench_ps": 13.8, "partly_crystallised": false, "strongest_bragg_peak_of_the_cations": 0.294, "barriers_ev": {"electrons": -0.064, "holes": 2.67}, "r2scan_gap_at_one_k_point_ev": 2.188, "largest_force_left_ev_angstrom": 0.059, "structure_from_learned_potential": {"lattice_angstrom": [[9.228, 5.328, 0.0], [-9.228, 5.328, 0.0], [0.0, 0.0, 45.238]], "sites_fractional": [["Si", 0.0008, 0.5006, 0.6069], ["Si", 0.1602, 0.8328, 0.6071], ["Si", 0.0009, 0.0034, 0.6069], ["Si", 0.1704, 0.3366, 0.606], ["Si", 0.3371, 0.669, 0.6082], ["Si", 0.3312, 0.1669, 0.6073], ["Si", 0.5036, 0.5058, 0.6065], ["Si", 0.6708, 0.846, 0.6053], ["Si", 0.4872, 0.9929, 0.6054], ["Si", 0.6593, 0.3245, 0.6061], ["Si", 0.8317, 0.669, 0.6064], ["Si", 0.8423, 0.1709, 0.6053], ["C", 0.168, 0.6681, 0.5937], ["C", 0.3266, 0.9995, 0.592], ["C", 0.167, 0.1688, 0.5924], ["C", 0.336, 0.5036, 0.5926], ["C", 0.498, 0.8332, 0.5917], ["C", 0.4991, 0.3349, 0.5926], ["C", 0.6679, 0.673, 0.5927], ["C", 0.8381, 0.005, 0.591], ["C", 0.6647, 0.1609, 0.5929], ["C", 0.8302, 0.4979, 0.5936], ["C", 0.9972, 0.8338, 0.5922], ["C", 0.0045, 0.3384, 0.5917], ["Si", 0.1672, 0.6669, 0.551], ["Si", 0.3316, 0.9998, 0.5503], ["Si", 0.1667, 0.1669, 0.5506], ["Si", 0.3338, 0.5009, 0.5506], ["Si", 0.4992, 0.8329, 0.5502], ["Si", 0.4996, 0.3336, 0.5506], ["Si", 0.6669, 0.6678, 0.5505], ["Si", 0.8344, 0.0008, 0.5499], ["Si", 0.6661, 0.1652, 0.5505], ["Si", 0.8328, 0.4996, 0.5508], ["Si", 0.9996, 0.8335, 0.5505], ["Si", 0.001, 0.3343, 0.5501], ["C", 0.1667, 0.5, 0.5363], ["C", 0.3333, 0.8333, 0.5363], ["C", 0.1667, 1.0, 0.5363], ["C", 0.3333, 0.3333, 0.5363], ["C", 0.5, 0.6667, 0.5363], ["C", 0.5, 0.1667, 0.5363], ["C", 0.6667, 0.5, 0.5363], ["C", 0.8333, 0.8333, 0.5363], ["C", 0.6667, 1.0, 0.5363], ["C", 0.8333, 0.3333, 0.5363], ["C", 0.0, 0.6667, 0.5363], ["C", 0.0, 0.1667, 0.5363], ["Si", 0.1667, 0.5, 0.4945], ["Si", 0.3333, 0.8333, 0.4945], ["Si", 0.1667, 1.0, 0.4945], ["Si", 0.3333, 0.3333, 0.4945], ["Si", 0.5, 0.6667, 0.4945], ["Si", 0.5, 0.1667, 0.4945], ["Si", 0.6667, 0.5, 0.4945], ["Si", 0.8333, 0.8333, 0.4945], ["Si", 0.6667, 1.0, 0.4945], ["Si", 0.8333, 0.3333, 0.4945], ["Si", 0.0, 0.6667, 0.4945], ["Si", 0.0, 0.1667, 0.4945], ["C", 0.1667, 0.6667, 0.4805], ["C", 0.3333, 0.0, 0.4805], ["C", 0.1667, 0.1667, 0.4805], ["C", 0.3333, 0.5, 0.4805], ["C", 0.5, 0.8333, 0.4805], ["C", 0.5, 0.3333, 0.4805], ["C", 0.6667, 0.6667, 0.4805], ["C", 0.8333, 0.0, 0.4805], ["C", 0.6667, 0.1667, 0.4805], ["C", 0.8333, 0.5, 0.4805], ["C", 0.0, 0.8333, 0.4805], ["C", 0.0, 0.3333, 0.4805], ["Si", 0.1667, 0.6667, 0.4388], ["Si", 0.3333, 0.0, 0.4388], ["Si", 0.1667, 0.1667, 0.4388], ["Si", 0.3333, 0.5, 0.4388], ["Si", 0.5, 0.8333, 0.4388], ["Si", 0.5, 0.3333, 0.4388], ["Si", 0.6667, 0.6667, 0.4388], ["Si", 0.8333, 0.0, 0.4388], ["Si", 0.6667, 0.1667, 0.4388], ["Si", 0.8333, 0.5, 0.4388], ["Si", 0.0, 0.8333, 0.4388], ["Si", 0.0, 0.3333, 0.4388], ["C", 1.0, 0.5, 0.425], ["C", 0.1667, 0.8333, 0.425], ["C", 0.0, 0.0, 0.425], ["C", 0.1667, 0.3333, 0.425], ["C", 0.3333, 0.6667, 0.425], ["C", 0.3333, 0.1667, 0.425], ["C", 0.5, 0.5, 0.425], ["C", 0.6667, 0.8333, 0.425], ["C", 0.5, 1.0, 0.425], ["C", 0.6667, 0.3333, 0.425], ["C", 0.8333, 0.6667, 0.425], ["C", 0.8333, 0.1667, 0.425], ["Si", 1.0, 0.5, 0.3831], ["Si", 0.1667, 0.8333, 0.3831], ["Si", 0.0, 0.0, 0.3831], ["Si", 0.1667, 0.3333, 0.3831], ["Si", 0.3333, 0.6667, 0.3831], ["Si", 0.3333, 0.1667, 0.3831], ["Si", 0.5, 0.5, 0.3831], ["Si", 0.6667, 0.8333, 0.3831], ["Si", 0.5, 1.0, 0.3831], ["Si", 0.6667, 0.3333, 0.3831], ["Si", 0.8333, 0.6667, 0.3831], ["Si", 0.8333, 0.1667, 0.3831], ["C", 0.1667, 0.6667, 0.3692], ["C", 0.3333, 0.0, 0.3692], ["C", 0.1667, 0.1667, 0.3692], ["C", 0.3333, 0.5, 0.3692], ["C", 0.5, 0.8333, 0.3692], ["C", 0.5, 0.3333, 0.3692], ["C", 0.6667, 0.6667, 0.3692], ["C", 0.8333, 0.0, 0.3692], ["C", 0.6667, 0.1667, 0.3692], ["C", 0.8333, 0.5, 0.3692], ["C", 0.0, 0.8333, 0.3692], ["C", 0.0, 0.3333, 0.3692], ["H", 0.1667, 0.6667, 0.3455], ["H", 0.3333, 0.0, 0.3455], ["H", 0.1667, 0.1667, 0.3455], ["H", 0.3333, 0.5, 0.3455], ["H", 0.5, 0.8333, 0.3455], ["H", 0.5, 0.3333, 0.3455], ["H", 0.6667, 0.6667, 0.3455], ["H", 0.8333, 0.0, 0.3455], ["H", 0.6667, 0.1667, 0.3455], ["H", 0.8333, 0.5, 0.3455], ["H", 0.0, 0.8333, 0.3455], ["H", 0.0, 0.3333, 0.3455], ["Si", 0.0006, 0.4981, 0.0001], ["Si", 0.1667, 0.8318, 0.0009], ["Si", 0.9996, 0.997, 0.0006], ["Si", 0.1656, 0.3286, 0.9994], ["Si", 0.3304, 0.6629, 0.9992], ["Si", 0.3328, 0.1668, 0.0016], ["Si", 0.5017, 0.5002, 0.9989], ["Si", 0.6661, 0.8308, 0.9979], ["Si", 0.4996, 0.9997, 0.9993], ["Si", 0.6679, 0.3341, 0.9991], ["Si", 0.8329, 0.6655, 0.0009], ["Si", 0.8314, 0.1653, 0.9983], ["C", 0.1667, 0.6648, 0.0141], ["C", 0.3339, 0.999, 0.014], ["C", 0.1654, 0.1652, 0.0146], ["C", 0.3328, 0.4975, 0.0128], ["C", 0.4991, 0.8313, 0.0123], ["C", 0.5015, 0.3347, 0.0137], ["C", 0.6662, 0.6665, 0.0134], ["C", 0.8307, 0.9982, 0.0128], ["C", 0.666, 0.1655, 0.0132], ["C", 0.8345, 0.4994, 0.0138], ["C", 0.9999, 0.831, 0.0145], ["C", 0.9992, 0.3305, 0.013], ["Si", 0.1667, 0.6662, 0.0557], ["Si", 0.3337, 0.9998, 0.0558], ["Si", 0.1663, 0.1667, 0.0559], ["Si", 0.3333, 0.4995, 0.0552], ["Si", 0.5001, 0.8331, 0.0549], ["Si", 0.5006, 0.3341, 0.0555], ["Si", 0.6664, 0.6668, 0.0554], ["Si", 0.8323, 0.9996, 0.055], ["Si", 0.6666, 0.1664, 0.0552], ["Si", 0.8335, 0.4998, 0.0556], ["Si", 0.9999, 0.8329, 0.0559], ["Si", 0.9997, 0.3325, 0.0552], ["C", 0.1667, 0.5, 0.0695], ["C", 0.3333, 0.8333, 0.0695], ["C", 0.1667, 1.0, 0.0695], ["C", 0.3333, 0.3333, 0.0695], ["C", 0.5, 0.6667, 0.0695], ["C", 0.5, 0.1667, 0.0695], ["C", 0.6667, 0.5, 0.0695], ["C", 0.8333, 0.8333, 0.0695], ["C", 0.6667, 1.0, 0.0695], ["C", 0.8333, 0.3333, 0.0695], ["C", 0.0, 0.6667, 0.0695], ["C", 0.0, 0.1667, 0.0695], ["Si", 0.1667, 0.5, 0.1113], ["Si", 0.3333, 0.8333, 0.1113], ["Si", 0.1667, 1.0, 0.1113], ["Si", 0.3333, 0.3333, 0.1113], ["Si", 0.5, 0.6667, 0.1113], ["Si", 0.5, 0.1667, 0.1113], ["Si", 0.6667, 0.5, 0.1113], ["Si", 0.8333, 0.8333, 0.1113], ["Si", 0.6667, 1.0, 0.1113], ["Si", 0.8333, 0.3333, 0.1113], ["Si", 0.0, 0.6667, 0.1113], ["Si", 0.0, 0.1667, 0.1113], ["C", 0.1667, 0.6667, 0.1253], ["C", 0.3333, 0.0, 0.1253], ["C", 0.1667, 0.1667, 0.1253], ["C", 0.3333, 0.5, 0.1253], ["C", 0.5, 0.8333, 0.1253], ["C", 0.5, 0.3333, 0.1253], ["C", 0.6667, 0.6667, 0.1253], ["C", 0.8333, 0.0, 0.1253], ["C", 0.6667, 0.1667, 0.1253], ["C", 0.8333, 0.5, 0.1253], ["C", 0.0, 0.8333, 0.1253], ["C", 0.0, 0.3333, 0.1253], ["Si", 0.1667, 0.6667, 0.167], ["Si", 0.3333, 0.0, 0.167], ["Si", 0.1667, 0.1667, 0.167], ["Si", 0.3333, 0.5, 0.167], ["Si", 0.5, 0.8333, 0.167], ["Si", 0.5, 0.3333, 0.167], ["Si", 0.6667, 0.6667, 0.167], ["Si", 0.8333, 0.0, 0.167], ["Si", 0.6667, 0.1667, 0.167], ["Si", 0.8333, 0.5, 0.167], ["Si", 0.0, 0.8333, 0.167], ["Si", 0.0, 0.3333, 0.167], ["C", 1.0, 0.5, 0.1808], ["C", 0.1667, 0.8333, 0.1808], ["C", 0.0, 0.0, 0.1808], ["C", 0.1667, 0.3333, 0.1808], ["C", 0.3333, 0.6667, 0.1808], ["C", 0.3333, 0.1667, 0.1808], ["C", 0.5, 0.5, 0.1808], ["C", 0.6667, 0.8333, 0.1808], ["C", 0.5, 1.0, 0.1808], ["C", 0.6667, 0.3333, 0.1808], ["C", 0.8333, 0.6667, 0.1808], ["C", 0.8333, 0.1667, 0.1808], ["Si", 1.0, 0.5, 0.2226], ["Si", 0.1667, 0.8333, 0.2226], ["Si", 0.0, 0.0, 0.2226], ["Si", 0.1667, 0.3333, 0.2226], ["Si", 0.3333, 0.6667, 0.2226], ["Si", 0.3333, 0.1667, 0.2226], ["Si", 0.5, 0.5, 0.2226], ["Si", 0.6667, 0.8333, 0.2226], ["Si", 0.5, 1.0, 0.2226], ["Si", 0.6667, 0.3333, 0.2226], ["Si", 0.8333, 0.6667, 0.2226], ["Si", 0.8333, 0.1667, 0.2226], ["C", 0.1667, 0.6667, 0.2366], ["C", 0.3333, 0.0, 0.2366], ["C", 0.1667, 0.1667, 0.2366], ["C", 0.3333, 0.5, 0.2366], ["C", 0.5, 0.8333, 0.2366], ["C", 0.5, 0.3333, 0.2366], ["C", 0.6667, 0.6667, 0.2366], ["C", 0.8333, 0.0, 0.2366], ["C", 0.6667, 0.1667, 0.2366], ["C", 0.8333, 0.5, 0.2366], ["C", 0.0, 0.8333, 0.2366], ["C", 0.0, 0.3333, 0.2366], ["H", 0.1667, 0.6667, 0.2602], ["H", 0.3333, 0.0, 0.2602], ["H", 0.1667, 0.1667, 0.2602], ["H", 0.3333, 0.5, 0.2602], ["H", 0.5, 0.8333, 0.2602], ["H", 0.5, 0.3333, 0.2602], ["H", 0.6667, 0.6667, 0.2602], ["H", 0.8333, 0.0, 0.2602], ["H", 0.6667, 0.1667, 0.2602], ["H", 0.8333, 0.5, 0.2602], ["H", 0.0, 0.8333, 0.2602], ["H", 0.0, 0.3333, 0.2602], ["O", 0.1652, 0.3223, 0.9626], ["Tb", 0.7223, 0.9786, 0.7339], ["O", 0.0121, 0.2796, 0.8361], ["Tb", 0.313, 0.0065, 0.9333], ["O", 0.017, 0.0003, 0.7835], ["O", 0.7533, 0.3363, 0.8897], ["O", 0.7611, 0.8289, 0.7082], ["Tb", 0.0316, 0.3501, 0.6764], ["O", 0.4594, 0.9778, 0.6414], ["Tb", 0.3572, 0.3275, 0.9319], ["O", 0.5087, 0.518, 0.6431], ["O", 0.3411, 0.4194, 0.8428], ["O", 0.7766, 0.2832, 0.8038], ["O", 0.8994, 0.5139, 0.8532], ["Tb", 0.6615, 0.0974, 0.6643], ["O", 0.0098, 0.5175, 0.8997], ["O", 0.8099, 0.2844, 0.6922], ["O", 0.7779, 0.075, 0.8999], ["Tb", 0.1827, 0.9874, 0.8106], ["Tb", 0.7941, 0.2189, 0.8523], ["O", 0.5068, 0.5048, 0.9622], ["O", 0.3221, 0.6329, 0.8982], ["O", 0.517, 0.4941, 0.8993], ["Tb", 0.2882, 0.8092, 0.6749], ["O", 0.2018, 0.3578, 0.7684], ["O", 0.4753, 0.5316, 0.7049], ["B", 0.0631, 0.9386, 0.9078], ["O", 0.1797, 0.3448, 0.6425], ["O", 0.6117, 0.4228, 0.7676], ["Tb", 0.6636, 0.1943, 0.9299], ["O", 0.9959, 0.4934, 0.6436], ["O", 0.8745, 0.692, 0.7653], ["O", 0.4747, 0.6123, 0.7675], ["O", 0.3828, 0.9573, 0.8034], ["O", 0.9929, 0.5141, 0.7716], ["O", 0.8402, 0.6098, 0.705], ["Tb", 0.4761, 0.622, 0.8662], ["Tb", 0.0293, 0.6749, 0.7329], ["Tb", 0.4286, 0.7799, 0.7928], ["O", 0.5773, 0.3872, 0.8232], ["O", 0.496, 0.9988, 0.9623], ["Tb", 0.7937, 0.5245, 0.8005], ["O", 0.7283, 0.968, 0.8523], ["B", 0.7177, 0.9506, 0.8823], ["O", 0.2361, 0.692, 0.7606], ["O", 0.1673, 0.8294, 0.9646], ["O", 0.1577, 0.0823, 0.9118], ["Tb", 0.5398, 0.1915, 0.798], ["Tb", 0.8245, 0.9053, 0.8108], ["O", 0.1575, 0.5798, 0.7023], ["Tb", 0.2943, 0.5201, 0.7319], ["Tb", 0.9382, 0.7563, 0.8622], ["O", 0.8298, 0.1669, 0.9616], ["Tb", 0.3817, 0.9402, 0.8569], ["O", 0.1824, 0.2999, 0.7058], ["O", 0.6586, 0.9164, 0.7796], ["O", 0.9232, 0.1576, 0.7484], ["O", 0.4689, 0.218, 0.9139], ["Tb", 0.967, 0.844, 0.6742], ["O", 0.6413, 0.813, 0.8957], ["O", 0.8287, 0.6662, 0.6432], ["B", 0.1362, 0.5934, 0.78], ["O", 0.0107, 0.977, 0.8438], ["Tb", 0.6769, 0.6106, 0.7379], ["O", 0.1395, 0.3057, 0.9036], ["Tb", 0.9935, 0.6635, 0.9364], ["O", 0.0003, 0.0021, 0.6427], ["O", 0.6782, 0.8775, 0.6409], ["O", 0.1434, 0.8248, 0.6434], ["O", 0.3328, 0.1727, 0.6431], ["O", 0.0106, 0.504, 0.9636], ["Tb", 0.4132, 0.4103, 0.7942], ["O", 0.1766, 0.5593, 0.8057], ["O", 0.4554, 0.9619, 0.9042], ["O", 0.3301, 0.1678, 0.9658], ["O", 0.8633, 0.1834, 0.6413], ["O", 0.5362, 0.9046, 0.6974], ["Tb", 0.1522, 0.2119, 0.86], ["O", 0.3969, 0.7458, 0.8412], ["Tb", 0.1453, 0.5816, 0.8533], ["Tb", 0.345, 0.3383, 0.6702], ["O", 0.3521, 0.6789, 0.645], ["O", 0.322, 0.6559, 0.9626], ["O", 0.9997, 0.9932, 0.9653], ["O", 0.1433, 0.7857, 0.843], ["O", 0.7681, 0.6967, 0.829], ["Tb", 0.5633, 0.7209, 0.6735], ["O", 0.9163, 0.8803, 0.9079], ["O", 0.6755, 0.3368, 0.9636], ["O", 0.8264, 0.5885, 0.8994], ["O", 0.8309, 0.664, 0.9644], ["O", 0.3203, 0.1779, 0.7814], ["Tb", 0.9654, 0.1094, 0.9322], ["O", 0.1208, 0.8482, 0.9035], ["O", 0.658, 0.8191, 0.961], ["O", 0.6455, 0.2977, 0.6424], ["B", 0.8677, 0.4847, 0.8857], ["Tb", 0.8076, 0.4698, 0.6681], ["Tb", 0.1585, 0.4843, 0.9301], ["O", 0.3087, 0.1251, 0.8503], ["Tb", 0.688, 0.6606, 0.929], ["O", 0.1415, 0.865, 0.7048], ["Tb", 0.5233, 0.31, 0.868], ["Tb", 0.4814, 0.8122, 0.9313], ["O", 0.5691, 0.1441, 0.8466], ["Tb", 0.9808, 0.3056, 0.7874], ["Tb", 0.1299, 0.151, 0.7481]]}, "structure_after_r2scan": {"lattice_angstrom": [[9.228, 5.328, 0.0], [-9.228, 5.328, 0.0], [0.0, 0.0, 45.238]], "sites_fractional": [["Si", 0.0014, 0.5004, 0.6066], ["Si", 0.1601, 0.8323, 0.6066], ["Si", 0.0005, 0.0031, 0.6065], ["Si", 0.1701, 0.3356, 0.6055], ["Si", 0.337, 0.6681, 0.6077], ["Si", 0.3307, 0.1655, 0.6067], ["Si", 0.5029, 0.5049, 0.6059], ["Si", 0.6707, 0.846, 0.6049], ["Si", 0.4869, 0.9923, 0.605], ["Si", 0.6584, 0.3237, 0.606], ["Si", 0.8311, 0.6688, 0.6061], ["Si", 0.8426, 0.1707, 0.6049], ["C", 0.168, 0.6678, 0.5935], ["C", 0.3266, 0.9988, 0.5916], ["C", 0.1667, 0.1681, 0.5921], ["C", 0.3355, 0.5026, 0.5923], ["C", 0.4979, 0.8329, 0.5915], ["C", 0.4988, 0.3343, 0.5924], ["C", 0.6675, 0.6726, 0.5925], ["C", 0.8379, 0.0047, 0.5908], ["C", 0.6646, 0.1607, 0.5929], ["C", 0.8302, 0.4976, 0.5937], ["C", 0.9971, 0.8334, 0.5921], ["C", 0.0045, 0.3381, 0.5915], ["Si", 0.1673, 0.6668, 0.5509], ["Si", 0.3315, 0.9995, 0.5502], ["Si", 0.1666, 0.1667, 0.5504], ["Si", 0.3337, 0.5007, 0.5504], ["Si", 0.4992, 0.8327, 0.5501], ["Si", 0.4995, 0.3334, 0.5505], ["Si", 0.6669, 0.6679, 0.5504], ["Si", 0.8345, 0.0008, 0.5498], ["Si", 0.6661, 0.1649, 0.5505], ["Si", 0.8326, 0.4994, 0.5508], ["Si", 0.9995, 0.8335, 0.5504], ["Si", 0.0012, 0.3343, 0.55], ["C", 0.1667, 0.5, 0.5363], ["C", 0.3333, 0.8333, 0.5363], ["C", 0.1667, 1.0, 0.5363], ["C", 0.3333, 0.3333, 0.5363], ["C", 0.5, 0.6667, 0.5363], ["C", 0.5, 0.1667, 0.5363], ["C", 0.6667, 0.5, 0.5363], ["C", 0.8333, 0.8333, 0.5363], ["C", 0.6667, 1.0, 0.5363], ["C", 0.8333, 0.3333, 0.5363], ["C", 0.0, 0.6667, 0.5363], ["C", 0.0, 0.1667, 0.5363], ["Si", 0.1667, 0.5, 0.4945], ["Si", 0.3333, 0.8333, 0.4945], ["Si", 0.1667, 1.0, 0.4945], ["Si", 0.3333, 0.3333, 0.4945], ["Si", 0.5, 0.6667, 0.4945], ["Si", 0.5, 0.1667, 0.4945], ["Si", 0.6667, 0.5, 0.4945], ["Si", 0.8333, 0.8333, 0.4945], ["Si", 0.6667, 1.0, 0.4945], ["Si", 0.8333, 0.3333, 0.4945], ["Si", 0.0, 0.6667, 0.4945], ["Si", 0.0, 0.1667, 0.4945], ["C", 0.1667, 0.6667, 0.4805], ["C", 0.3333, 0.0, 0.4805], ["C", 0.1667, 0.1667, 0.4805], ["C", 0.3333, 0.5, 0.4805], ["C", 0.5, 0.8333, 0.4805], ["C", 0.5, 0.3333, 0.4805], ["C", 0.6667, 0.6667, 0.4805], ["C", 0.8333, 0.0, 0.4805], ["C", 0.6667, 0.1667, 0.4805], ["C", 0.8333, 0.5, 0.4805], ["C", 0.0, 0.8333, 0.4805], ["C", 0.0, 0.3333, 0.4805], ["Si", 0.1667, 0.6667, 0.4388], ["Si", 0.3333, 0.0, 0.4388], ["Si", 0.1667, 0.1667, 0.4388], ["Si", 0.3333, 0.5, 0.4388], ["Si", 0.5, 0.8333, 0.4388], ["Si", 0.5, 0.3333, 0.4388], ["Si", 0.6667, 0.6667, 0.4388], ["Si", 0.8333, 0.0, 0.4388], ["Si", 0.6667, 0.1667, 0.4388], ["Si", 0.8333, 0.5, 0.4388], ["Si", 0.0, 0.8333, 0.4388], ["Si", 0.0, 0.3333, 0.4388], ["C", 1.0, 0.5, 0.425], ["C", 0.1667, 0.8333, 0.425], ["C", 0.0, 0.0, 0.425], ["C", 0.1667, 0.3333, 0.425], ["C", 0.3333, 0.6667, 0.425], ["C", 0.3333, 0.1667, 0.425], ["C", 0.5, 0.5, 0.425], ["C", 0.6667, 0.8333, 0.425], ["C", 0.5, 1.0, 0.425], ["C", 0.6667, 0.3333, 0.425], ["C", 0.8333, 0.6667, 0.425], ["C", 0.8333, 0.1667, 0.425], ["Si", 1.0, 0.5, 0.3831], ["Si", 0.1667, 0.8333, 0.3831], ["Si", 0.0, 0.0, 0.3831], ["Si", 0.1667, 0.3333, 0.3831], ["Si", 0.3333, 0.6667, 0.3831], ["Si", 0.3333, 0.1667, 0.3831], ["Si", 0.5, 0.5, 0.3831], ["Si", 0.6667, 0.8333, 0.3831], ["Si", 0.5, 1.0, 0.3831], ["Si", 0.6667, 0.3333, 0.3831], ["Si", 0.8333, 0.6667, 0.3831], ["Si", 0.8333, 0.1667, 0.3831], ["C", 0.1667, 0.6667, 0.3692], ["C", 0.3333, 0.0, 0.3692], ["C", 0.1667, 0.1667, 0.3692], ["C", 0.3333, 0.5, 0.3692], ["C", 0.5, 0.8333, 0.3692], ["C", 0.5, 0.3333, 0.3692], ["C", 0.6667, 0.6667, 0.3692], ["C", 0.8333, 0.0, 0.3692], ["C", 0.6667, 0.1667, 0.3692], ["C", 0.8333, 0.5, 0.3692], ["C", 0.0, 0.8333, 0.3692], ["C", 0.0, 0.3333, 0.3692], ["H", 0.1667, 0.6667, 0.3455], ["H", 0.3333, 0.0, 0.3455], ["H", 0.1667, 0.1667, 0.3455], ["H", 0.3333, 0.5, 0.3455], ["H", 0.5, 0.8333, 0.3455], ["H", 0.5, 0.3333, 0.3455], ["H", 0.6667, 0.6667, 0.3455], ["H", 0.8333, 0.0, 0.3455], ["H", 0.6667, 0.1667, 0.3455], ["H", 0.8333, 0.5, 0.3455], ["H", 0.0, 0.8333, 0.3455], ["H", 0.0, 0.3333, 0.3455], ["Si", 0.0004, 0.4987, 0.0], ["Si", 0.1671, 0.8317, 0.0012], ["Si", 0.0006, 0.9964, 0.0004], ["Si", 0.1654, 0.3283, 0.9993], ["Si", 0.3302, 0.6625, 0.9994], ["Si", 0.3332, 0.1672, 0.0017], ["Si", 0.5013, 0.4998, 0.9991], ["Si", 0.6672, 0.831, 0.9983], ["Si", 0.5003, 0.9998, 0.9998], ["Si", 0.668, 0.3341, 0.9993], ["Si", 0.8329, 0.6651, 0.0012], ["Si", 0.8323, 0.1657, 0.9987], ["C", 0.1669, 0.6647, 0.0141], ["C", 0.3342, 0.9994, 0.014], ["C", 0.1656, 0.165, 0.0145], ["C", 0.3326, 0.4972, 0.0128], ["C", 0.4994, 0.8311, 0.0123], ["C", 0.5017, 0.3347, 0.0138], ["C", 0.6662, 0.6661, 0.0135], ["C", 0.8321, 0.9985, 0.0128], ["C", 0.6667, 0.1658, 0.0132], ["C", 0.8345, 0.4992, 0.0139], ["C", 0.0001, 0.8307, 0.0145], ["C", 0.9998, 0.3314, 0.0129], ["Si", 0.1666, 0.6661, 0.0557], ["Si", 0.3336, 0.9998, 0.0558], ["Si", 0.1662, 0.1667, 0.0558], ["Si", 0.333, 0.4992, 0.0551], ["Si", 0.5, 0.8329, 0.055], ["Si", 0.5006, 0.3341, 0.0555], ["Si", 0.6663, 0.6666, 0.0555], ["Si", 0.8326, 0.9996, 0.055], ["Si", 0.6667, 0.1664, 0.0552], ["Si", 0.8336, 0.4997, 0.0556], ["Si", 0.9999, 0.8328, 0.0559], ["Si", 0.9998, 0.3327, 0.0552], ["C", 0.1667, 0.5, 0.0695], ["C", 0.3333, 0.8333, 0.0695], ["C", 0.1667, 1.0, 0.0695], ["C", 0.3333, 0.3333, 0.0695], ["C", 0.5, 0.6667, 0.0695], ["C", 0.5, 0.1667, 0.0695], ["C", 0.6667, 0.5, 0.0695], ["C", 0.8333, 0.8333, 0.0695], ["C", 0.6667, 1.0, 0.0695], ["C", 0.8333, 0.3333, 0.0695], ["C", 0.0, 0.6667, 0.0695], ["C", 0.0, 0.1667, 0.0695], ["Si", 0.1667, 0.5, 0.1113], ["Si", 0.3333, 0.8333, 0.1113], ["Si", 0.1667, 1.0, 0.1113], ["Si", 0.3333, 0.3333, 0.1113], ["Si", 0.5, 0.6667, 0.1113], ["Si", 0.5, 0.1667, 0.1113], ["Si", 0.6667, 0.5, 0.1113], ["Si", 0.8333, 0.8333, 0.1113], ["Si", 0.6667, 1.0, 0.1113], ["Si", 0.8333, 0.3333, 0.1113], ["Si", 0.0, 0.6667, 0.1113], ["Si", 0.0, 0.1667, 0.1113], ["C", 0.1667, 0.6667, 0.1253], ["C", 0.3333, 0.0, 0.1253], ["C", 0.1667, 0.1667, 0.1253], ["C", 0.3333, 0.5, 0.1253], ["C", 0.5, 0.8333, 0.1253], ["C", 0.5, 0.3333, 0.1253], ["C", 0.6667, 0.6667, 0.1253], ["C", 0.8333, 0.0, 0.1253], ["C", 0.6667, 0.1667, 0.1253], ["C", 0.8333, 0.5, 0.1253], ["C", 0.0, 0.8333, 0.1253], ["C", 0.0, 0.3333, 0.1253], ["Si", 0.1667, 0.6667, 0.167], ["Si", 0.3333, 0.0, 0.167], ["Si", 0.1667, 0.1667, 0.167], ["Si", 0.3333, 0.5, 0.167], ["Si", 0.5, 0.8333, 0.167], ["Si", 0.5, 0.3333, 0.167], ["Si", 0.6667, 0.6667, 0.167], ["Si", 0.8333, 0.0, 0.167], ["Si", 0.6667, 0.1667, 0.167], ["Si", 0.8333, 0.5, 0.167], ["Si", 0.0, 0.8333, 0.167], ["Si", 0.0, 0.3333, 0.167], ["C", 1.0, 0.5, 0.1808], ["C", 0.1667, 0.8333, 0.1808], ["C", 0.0, 0.0, 0.1808], ["C", 0.1667, 0.3333, 0.1808], ["C", 0.3333, 0.6667, 0.1808], ["C", 0.3333, 0.1667, 0.1808], ["C", 0.5, 0.5, 0.1808], ["C", 0.6667, 0.8333, 0.1808], ["C", 0.5, 1.0, 0.1808], ["C", 0.6667, 0.3333, 0.1808], ["C", 0.8333, 0.6667, 0.1808], ["C", 0.8333, 0.1667, 0.1808], ["Si", 1.0, 0.5, 0.2226], ["Si", 0.1667, 0.8333, 0.2226], ["Si", 0.0, 0.0, 0.2226], ["Si", 0.1667, 0.3333, 0.2226], ["Si", 0.3333, 0.6667, 0.2226], ["Si", 0.3333, 0.1667, 0.2226], ["Si", 0.5, 0.5, 0.2226], ["Si", 0.6667, 0.8333, 0.2226], ["Si", 0.5, 1.0, 0.2226], ["Si", 0.6667, 0.3333, 0.2226], ["Si", 0.8333, 0.6667, 0.2226], ["Si", 0.8333, 0.1667, 0.2226], ["C", 0.1667, 0.6667, 0.2366], ["C", 0.3333, 0.0, 0.2366], ["C", 0.1667, 0.1667, 0.2366], ["C", 0.3333, 0.5, 0.2366], ["C", 0.5, 0.8333, 0.2366], ["C", 0.5, 0.3333, 0.2366], ["C", 0.6667, 0.6667, 0.2366], ["C", 0.8333, 0.0, 0.2366], ["C", 0.6667, 0.1667, 0.2366], ["C", 0.8333, 0.5, 0.2366], ["C", 0.0, 0.8333, 0.2366], ["C", 0.0, 0.3333, 0.2366], ["H", 0.1667, 0.6667, 0.2602], ["H", 0.3333, 0.0, 0.2602], ["H", 0.1667, 0.1667, 0.2602], ["H", 0.3333, 0.5, 0.2602], ["H", 0.5, 0.8333, 0.2602], ["H", 0.5, 0.3333, 0.2602], ["H", 0.6667, 0.6667, 0.2602], ["H", 0.8333, 0.0, 0.2602], ["H", 0.6667, 0.1667, 0.2602], ["H", 0.8333, 0.5, 0.2602], ["H", 0.0, 0.8333, 0.2602], ["H", 0.0, 0.3333, 0.2602], ["O", 0.1634, 0.3201, 0.9622], ["Tb", 0.719, 0.9748, 0.7333], ["O", 0.9831, 0.2128, 0.8293], ["Tb", 0.3174, 0.0082, 0.9343], ["O", 0.021, 0.0011, 0.7827], ["O", 0.764, 0.3377, 0.8902], ["O", 0.7603, 0.827, 0.7079], ["Tb", 0.0324, 0.3491, 0.6761], ["O", 0.4584, 0.9759, 0.641], ["Tb", 0.3558, 0.3267, 0.932], ["O", 0.5081, 0.5163, 0.6425], ["O", 0.3241, 0.4331, 0.8412], ["O", 0.7799, 0.2927, 0.8046], ["O", 0.9024, 0.5158, 0.8533], ["Tb", 0.6624, 0.0951, 0.6637], ["O", 0.0161, 0.5287, 0.8995], ["O", 0.8081, 0.2828, 0.6923], ["O", 0.777, 0.0718, 0.9008], ["Tb", 0.1858, 0.9896, 0.81], ["Tb", 0.7986, 0.2158, 0.852], ["O", 0.5051, 0.5045, 0.9622], ["O", 0.3248, 0.6359, 0.8979], ["O", 0.5117, 0.4926, 0.8986], ["Tb", 0.2907, 0.8104, 0.6742], ["O", 0.2018, 0.3608, 0.7674], ["O", 0.4788, 0.5292, 0.705], ["B", 0.0718, 0.9454, 0.9069], ["O", 0.1811, 0.3439, 0.6421], ["O", 0.6137, 0.4248, 0.7686], ["Tb", 0.668, 0.1934, 0.9306], ["O", 0.9981, 0.4938, 0.6434], ["O", 0.8806, 0.6916, 0.7648], ["O", 0.4801, 0.62, 0.7667], ["O", 0.3872, 0.9653, 0.8031], ["O", 0.995, 0.5108, 0.7702], ["O", 0.8429, 0.6108, 0.7046], ["Tb", 0.4816, 0.629, 0.8652], ["Tb", 0.0339, 0.6757, 0.7324], ["Tb", 0.4335, 0.7888, 0.7932], ["O", 0.5768, 0.4008, 0.8244], ["O", 0.498, 0.9992, 0.9626], ["Tb", 0.7986, 0.531, 0.8008], ["O", 0.7164, 0.9603, 0.8538], ["B", 0.7147, 0.947, 0.8838], ["O", 0.2389, 0.6909, 0.762], ["O", 0.1695, 0.8295, 0.9648], ["O", 0.1652, 0.0894, 0.9114], ["Tb", 0.5415, 0.2028, 0.7987], ["Tb", 0.8375, 0.9304, 0.8127], ["O", 0.1575, 0.5804, 0.7019], ["Tb", 0.2971, 0.523, 0.7312], ["Tb", 0.9391, 0.758, 0.8624], ["O", 0.8312, 0.1673, 0.9619], ["Tb", 0.3849, 0.9516, 0.858], ["O", 0.1848, 0.3018, 0.7054], ["O", 0.6637, 0.9302, 0.7804], ["O", 0.9258, 0.1539, 0.7457], ["O", 0.4741, 0.2214, 0.9142], ["Tb", 0.9694, 0.8448, 0.6736], ["O", 0.6436, 0.8098, 0.8974], ["O", 0.8271, 0.6669, 0.6429], ["B", 0.135, 0.5889, 0.7805], ["O", 0.0219, 0.9786, 0.8446], ["Tb", 0.6808, 0.6114, 0.7374], ["O", 0.1239, 0.3028, 0.9019], ["Tb", 0.9949, 0.6692, 0.9366], ["O", 0.9993, 0.0028, 0.6423], ["O", 0.6785, 0.8793, 0.6405], ["O", 0.1423, 0.8234, 0.643], ["O", 0.3311, 0.1676, 0.6425], ["O", 0.0087, 0.5054, 0.9634], ["Tb", 0.4117, 0.4188, 0.7944], ["O", 0.1668, 0.553, 0.8069], ["O", 0.4632, 0.9673, 0.9046], ["O", 0.3326, 0.1705, 0.9659], ["O", 0.8648, 0.1845, 0.6409], ["O", 0.5345, 0.9007, 0.6972], ["Tb", 0.1564, 0.2136, 0.8592], ["O", 0.3984, 0.7558, 0.8415], ["Tb", 0.1579, 0.5964, 0.8544], ["Tb", 0.3463, 0.3353, 0.6695], ["O", 0.3523, 0.6768, 0.6445], ["O", 0.3212, 0.6542, 0.9626], ["O", 0.0025, 0.9902, 0.965], ["O", 0.1473, 0.7913, 0.8428], ["O", 0.7752, 0.7098, 0.8282], ["Tb", 0.5633, 0.7173, 0.6724], ["O", 0.9247, 0.8841, 0.9072], ["O", 0.6748, 0.3374, 0.9636], ["O", 0.8221, 0.5853, 0.8991], ["O", 0.8303, 0.6634, 0.9646], ["O", 0.3226, 0.1862, 0.7812], ["Tb", 0.9657, 0.1091, 0.9326], ["O", 0.1305, 0.8555, 0.9028], ["O", 0.661, 0.8199, 0.9614], ["O", 0.6433, 0.2959, 0.6423], ["B", 0.8727, 0.4879, 0.8858], ["Tb", 0.8087, 0.4698, 0.6673], ["Tb", 0.1568, 0.4846, 0.9302], ["O", 0.321, 0.1388, 0.8491], ["Tb", 0.685, 0.6573, 0.9299], ["O", 0.1465, 0.8696, 0.7048], ["Tb", 0.5451, 0.3235, 0.8699], ["Tb", 0.4839, 0.813, 0.9323], ["O", 0.5766, 0.1516, 0.8469], ["Tb", 0.9727, 0.2961, 0.7848], ["Tb", 0.1361, 0.1526, 0.747]]}, "definitions": "The barrier for holes is the channel's valence edge less the insulator's, and that for electrons is the insulator's conduction edge less the channel's. By our own rule, the glass's valence edge passes over one filled level for every 20 anions, which in oxides usually puts it 0.2 to 0.7 eV under the highest, and with nitrogen can put it further. Its conduction edge passes over up to as many empty levels that are spread over fewer than ten atoms.", "run_times": ["r²SCAN and HSE06 on the channel's crystal in our DFT code (8 atoms): 8 s on 16 vCPUs (Intel Xeon).", "melt, quench and vibrations of the glass with PET-MAD, 6 runs (100 atoms): 2,449 to 4,213 s each on 4 vCPUs (AMD EPYC).", "r²SCAN relaxation of the glass in our DFT code, 6 runs (100 atoms): 281 to 670 s each on 16 vCPUs (Intel Xeon).", "levels of the glass in our DFT code, once with HSE06 and twice with dielectric-dependent PBE0, 6 runs (100 atoms): 306 to 444 s each on 16 vCPUs (Intel Xeon).", "melt and quench of the insulator on the channel with PET-MAD, 10 runs (275 atoms): 1,214 to 2,626 s each on 16 vCPUs (AMD EPYC).", "r²SCAN relaxation of the stack in our DFT code, 10 runs (371 atoms): 246 to 550 s each on 16 vCPUs (Intel Xeon)."]}